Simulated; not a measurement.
{"formula": "Fe2SiO4", "space_group": "R-3", "property": "effective masses", "method": {"name": "r²SCAN+U without spin–orbit coupling or phonons, as the bare bands' conductivity masses, averaged over each edge's carriers at 300 K", "program": "The DFT code and BoltzTraP2 26.3.1"}, "notes": ["A carrier's mass is the harmonic mean over directions.", "The distance to the next band is the least at one k-point, among the states within 0.1 eV of the edge.", "The moments are held in their order, which a real crystal may have lost at 300 K. Another order, even of nearly the same energy, can halve or double a heavy mass.", "Values are capped at 50 mₑ. A heavier mass is only rough, and the interpolation's noise can make it far too light.", "These masses can depend strongly on the U, and with the same U two codes differed by a quarter in one of our tests. Real carriers in such a crystal may hop as small polarons, which are left out.", "The remaining notes are on the crystal's structure and ground state.", "The measured crystal that matches it was made under high pressure, and may be only metastable at normal pressure.", "A real form can lie above another if it is made at high pressure or temperature. DFT can also misrank two forms, as r²SCAN puts rutile above anatase, and hcp Co above bcc.", "In our tests on oxides, the gap in r²SCAN with a U missed measured ones by 0.5 eV on average, and was about as often too wide as too narrow.", "r²SCAN+U can choose the wrong magnetic order, or give one to a crystal that really has none.", "With a U, an order of the d orbitals can distort a crystal far more than it really does."], "caution": "Some of these results are doubtful; see the notes after them.", "values": {"electron_mass_mₑ": 5.9, "electron_masses_by_direction_mₑ": {"in the ab plane": 4.0, "along c": "over 50"}, "electron_density_of_states_mass_mₑ": 10, "effective_density_of_conduction_states_at_300_K_per_cm3": 8.2e+20, "distance_to_the_next_conduction_band_of_its_spin_eV": 0.0, "hole_mass_mₑ": "over 50", "hole_masses_by_direction_mₑ": {"in the ab plane": 36, "along c": "over 50"}, "hole_density_of_states_mass_mₑ": 28, "effective_density_of_valence_states_at_300_K_per_cm3": 3.8e+21, "distance_to_the_next_valence_band_of_its_spin_eV": 0.0}, "structure": {"cell": {"a": 5.819, "c": 14.362}, "sites": [["Fe", "3a", 0, 0, 0], ["Fe", "9d", 0.5, 0, 0.5], ["Si", "6c", 0, 0, 0.375], ["O", "6c", 0, 0, 0.2604], ["O", "18f", 0.0243, 0.5063, 0.2529]], "relaxed_in": "r²SCAN+U (U = 2.5 eV on Fe)", "starting_structure": "a measured one from the Crystallography Open Database"}, "ground_state": {"method": "r²SCAN+U", "program": "dft", "energy_above_hull_meV_per_atom": 16, "magnetic_order": "antiferromagnetic"}, "notes_on_the_results": {"notes": ["Electrons: 3.97 mₑ in the ab plane and 1400 along c, with a harmonic mean of 5.94. Their density-of-states mass, with all bands and valleys, is 10.2 mₑ. Two bands of one spin meet at the edge.", "Holes: 36.3 mₑ in the ab plane and 2900 along c, with a harmonic mean of 54. Their density-of-states mass, with all bands and valleys, is 28.5 mₑ. At the edge's own wavevector, the next band of its spin lies 0.13 eV lower. Among the states within 0.1 eV of the edge, that vertical distance falls to zero.", "The magnetic cell is twice as large as the crystal's primitive cell. That folds the bands, so the next band can be the same one, brought from another wavevector.", "The remaining notes are on the crystal's structure and ground state.", "The crystal's structure is within 0.1 Å of space group Fd-3m.", "The crystal's relaxation began in space group Fd-3m with 14 atoms in the primitive cell, and didn't keep that symmetry.", "The crystal lies 16 meV per atom above another structure of this formula, a measured one (COD 9000469) in space group Pnma.", "The lowest calculated mixture of competing phases rests on the fitted energy of Fe, with which that metal's compounds are usually off by 0.1 eV for each of its atoms, and seldom by over 0.3. Alloys and other metal-rich compounds of Fe are left out in r²SCAN+U, and one of them might lower the mixture."], "on_the_method": {"known_error": "We have no test on magnets or on bands as narrow as its electrons' and holes', whose masses depend strongly on the functional and the U, and whose real carriers often hop as small polarons."}}, "run_times": {"this_property": ["r²SCAN+U single point with band energies, 5 runs (28 atoms, 196 k-points, spin-polarised): from 28 s (bands at 2 k-points) to 2.5 min (bands at 320 k-points) on 16 vCPUs (AMD EPYC), summing to 7.3 min.", "BoltzTraP2, band interpolation and Boltzmann transport (28 atoms, 14 bands, 117 irreducible k-points): 8 s on 4 vCPUs (AMD EPYC).", "Together these used 2.0 vCPU-hours."]}}